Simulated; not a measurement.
{"formula": "CoRhS4", "space_group": "P2_1/c", "property": "Bader charges", "method": {"name": "r²SCAN, with Bader's analysis of the density", "program": "our DFT code", "known_error": "In our tests on over 100 crystals, our DFT code's and VASP's mean charges of an element differed by 0.01 e in the median, and by about 0.3 e at most, in perchlorates, where our DFT code's match a calculation with all the electrons."}, "notes": ["Sites are numbered by element in the order of the structure's list, and are given only where an element's atoms differ by 0.05 e or more.", "A Bader charge is not an oxidation state: in a salt it's usually smaller, and in an alloy it also counts how the atoms share the space.", "Our own script averages the atoms' charges, and gives any maximum of the density on a bond between two like atoms of a non-metal or metalloid to those atoms.", "Electrons between the atoms, as in an electride, count as an atom's unless the density has a maximum there.", "The remaining notes are on the crystal's structure and ground state.", "Without a U, r²SCAN can turn an insulating sulfide or selenide with moments into a metal, as r²SCAN did GaV₄S₈ in our tests, though most such metals had no gap in HSE06 either.", "r²SCAN can give a metal moments that are too large, or that the real one lacks, and can choose the wrong order."], "structure": {"cell": {"a": 5.673, "b": 5.636, "c": 5.643, "beta": 90.05}, "sites": [["Co", "2a", 0, 0, 0], ["Rh", "2d", 0.5, 0, 0.5], ["S", "4e", 0.103, 0.1089, 0.6099], ["S", "4e", 0.3878, 0.6071, 0.6069]], "relaxed_in": "r²SCAN", "starting_structure": "a calculated one from the Materials Project"}, "values": {"mean_charges_e": {"Co": 0.75, "Rh": 0.54, "S": -0.32}, "charges_of_unlike_sites_e": {"S1": -0.36, "S2": -0.28}, "mean_basin_volumes_Å3": {"Co": 10.2, "Rh": 14.1, "S": 16.5}}, "ground_state": {"method": "r²SCAN", "program": "our DFT code", "energy_above_hull_meV_per_atom": 6, "magnetic_order": "ferromagnetic"}, "run_times": {"this_property": ["Our DFT code, r²SCAN single point with Bader charges (12 atoms, 560 k-points, spin-polarised): 57 s on 16 vCPUs (AMD EPYC)."]}}